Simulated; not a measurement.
{"formula": "Sr3Ca3Au4", "space_group": "Amm2", "property": "optical response and colour of a metal", "method": {"name": "r²SCAN", "program": "dft", "known_error": "In our tests on 21 metals, its reflectance near 633 nm missed the measured one by 4 percentage points in the median, but by 19 to 28 in copper, TiN and AuAl₂, and in an earlier test by 38 in VN."}, "notes": ["The spectrum is that of independent particles, without local fields or spin–orbit coupling. The free electrons' damping isn't calculated, but taken as 0.1 eV. The transitions between bands are smeared by 0.1 eV, and their lifetimes, which would smooth peaks and dips, are left out.", "A reflectance is a flat surface's at normal incidence, and the colour is that of its mirror reflection in daylight. They and ε are means over polarisations. The film is free-standing and has that mean ε, and the sunlight is AM1.5G. The sphere is far smaller than the wavelength, and a value for a range is a mean over photon energy.", "r²SCAN puts the filled d bands of Au too high, so any transitions from them begin too low, in a true metal by some tenths of an eV.", "The lowest plasmon is taken as the first energy at which ε₁ rises through zero with an ε₂ under 2, or under 5 if that zero is sharp. The strongest peak of energy loss can lie far higher. Over 8 eV ε₁ often grazes zero, so the plasmon can be many eV wide, and another zero could have counted. Its energy hasn't been tested against measurement."], "structure": {"cell": {"a": 4.45, "b": 11.527, "c": 11.587}, "sites": [["Sr", "2a", 0, 0, 0], ["Sr", "4d", 0, 0.1635, 0.3409], ["Ca", "2a", 0, 0, 0.6755], ["Ca", "4e", 0.5, 0.2467, 0.5915], ["Au", "2b", 0.5, 0, 0.2054], ["Au", "2b", 0.5, 0, 0.4827], ["Au", "4e", 0.5, 0.1292, 0.835]], "relaxed_in": "r²SCAN", "starting_structure": "a calculated one from the Alexandria database"}, "values": {"unscreened_plasma_energy_of_free_electrons_eV": 2.89, "least_unscreened_plasma_energy_over_polarisations_eV": 2.7, "polarisation_of_plasmon_and_onset": "along a", "lowest_plasmon_eV": 8.08, "interband_onset_eV": null, "reflectance_percent": {"450 nm": 62, "550 nm": 68, "633 nm": 69, "650 nm": 69}, "permittivity_at_633_nm": {"ε1": -10, "ε2": 9.8}, "interband_ε2": {"0.5 eV": 58, "0.75 eV": 51, "1 eV": 41, "1.25 eV": 28, "1.5 eV": 17, "2 eV": 9.0, "3 eV": 2.1, "5 eV": 3.6}, "plasmonic_quality_−ε1/ε2_at_633_nm": 1.1, "colour_CIELAB": {"L*": 86, "a*": 0, "b*": 6, "C*": 6}, "sunlight_absorbed_by_an_opaque_piece_percent": 33, "daylight_through_a_10_nm_film_percent": 48, "width_of_hyperbolic_range_eV": 0.0, "absorption_of_a_small_sphere_in_water_um2_per_um3": {"400 to 700 nm": 52, "700 to 1350 nm": 5.3}, "mean_interband_ε2_from_800_to_2500_nm": 38}, "ground_state": {"method": "r²SCAN", "program": "dft", "energy_above_hull_meV_per_atom": 23, "magnetic_order": "none"}, "notes_on_the_results": {"notes": ["The free electrons' plasma energy is 2.89 eV (3.1 along a, 2.7 along b and 2.8 along c). The plasmon is given for light polarised along a, where the crystal conducts best. That polarisation's ε₁ first rises through zero at 3.65 eV, but with an ε₂ of 2.3 that is too damped to count as a plasmon. With such a loss a zero counts only if its width is under a fifth of its energy, and this one's width is 1.46 eV. The lowest zero that is sharp, or has little loss, is the plasmon at 8.08 eV.", "Up to 8 eV, the mean ε₂ of the transitions between bands has a local peak of 5.8 at 5.6 eV. For light polarised along a, the ε₂ of the transitions between bands is already over 1 at 0.3 eV, the lowest energy that is looked at, so no onset is given. A clear window, in which it stays under 1 just above the plasmon, is looked for only where the plasmon lies under 5 eV.", "At 633 nm, depending on the polarisation, it reflects 70% along a, 68% along b and 71% along c, a contrast of 3 points.", "Between 0.5 and 5 eV, a small sphere of it in water absorbs with its most prominent peak at 2.91 eV, where its cross-section for each volume is 115 μm² per μm³ and ε is −3.5 + 1.9i for the polarisation that absorbs most. The sphere's plasmon needs ε₁ near −3.5 and a small ε₂.", "From 3.79 eV to 4.49 eV, ε₁ is negative for one polarisation and positive for another, and that is the widest of several such stretches. But to count as hyperbolic it has to be larger in size than ε₂ in both, and no such range is 0.05 eV wide. Within that stretch it comes nearest at 4.04 eV, where ε is 1.7 + 1.9i along a, −0.56 + 3.6i along b and 0.69 + 3.4i along c."]}, "run_times": {"this_property": ["r²SCAN single point with independent-particle optics (10 atoms, 192 k-points, 96-point k-mesh for the optics, 181 bands, k·p interpolation between the k-points): 2.0 min on 4 vCPUs (AMD EPYC)."]}}